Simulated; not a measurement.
{"film": "amorphous In–Ga oxide (In:Ga = 1:5)", "defect": "one H in an oxygen vacancy", "method": "Plane-wave PAW DFT in VASP 6.6.1, with the potentials In_d, Ga_d_GW, Zn, O and H, at 450 eV, in a periodic amorphous cell of about 72 metal atoms, made self-consistent at the one k-point (¼, ¼, ¼). Each run begins with a rough one in PBEsol, which in a charged cell gives a BRMIX warning, as it starts from neutral atoms. Every run is a single point at a structure that r²SCAN relaxed in our DFT code, in a cell that a learned potential had quenched. A defect's structure is a minimum from a search about one site. It needn't be the lowest there, nor its charge the stable one. The cell has one defect for about 100 O, and a uniform background cancels any charge. Its O are matched to the perfect film's by the least movement, which also names any vacant site, and a distance from the defect is from the nearest of that site and its H. r²SCAN and LAK are meta-GGAs, and HSE06 is a screened hybrid. A quadrupole coupling, as NMR sees it, is C_Q = eQV_zz/h, where V_zz is the largest principal value in size of the electric field gradient at the nucleus, with the atoms at rest and no spin. η is that tensor's asymmetry, from 0 to 1, and near 1 the sign of C_Q means little. Q is 2.85783 for ²H, −25.58 for ¹⁷O, 772 for ¹¹⁵In, 107 for ⁷¹Ga and 122 for ⁶⁷Zn, in mb (Pyykkö, Mol. Phys. 116, 1328, 2018), the last good to 8%. The cores are frozen, so their polarisation is left out. The atoms described are any H, any hydroxyl's O, the nearest metal to any H on metal and, where electrons are trapped, the nearby metal or pair of metals whose spheres gain most s electrons in r²SCAN. Beside an H, those must also match the metals that hold the electrons in our DFT code. If that leaves no O or no metal, the most changed one is added, which is that within 4 Å whose 1s level the defect moves most, up or down. In, Ga and Zn count as bonded to O within 2.65, 2.35 and 2.5 Å, and to H within 2.45, 2.2 and 2.25, and H to O within 1.3.", "film's_making": "The film is modelled by 8 cubic, periodic and stoichiometric cells of 180 atoms, with no surface and no hydrogen of their own. A learned potential cooled each from a melt, at 10 K/ps from 1,900 to 700 K, at no pressure. r²SCAN relaxed the cells to zero pressure, though a cube keeps a shear stress of about 1 GPa, and aged them: it put a vacancy (neutral, and +2) or a proton at each O, or a hydride beside each metal atom, relaxed, undid that and relaxed again, and kept any form that was over 0.04 eV lower with no O–O or metal–metal bond. A wider search can still find lower ones. A sputtered or ALD film isn't made so, and its structure may differ.", "known_errors": "Against PySCF's r²SCAN with all electrons in 11 small molecules, the gradients at In, Ga and Zn were on average 10 to 12% too small with the usual potentials, and 2 to 4% with semicore ones, which free the next s and p shells. With either they were about 4% too small at O, and 3% too large at H. In four cells of amorphous InGaZnO₄, semicore potentials raised In's by 10%, Ga's by 9% and Zn's by 4%. No value here is corrected for that. In five defects' cells with the usual potentials, a cutoff of 600 eV or four k-points moved an element's in r²SCAN by under 1% on average. No larger cell was tried, and no second code has repeated a film.", "lab_check": "Against seven measured couplings of Zn, Ga and O in crystalline oxides and hydroxides, r²SCAN's median miss was 20%, which misses our bar of 15%, LAK's 20% and HSE06's 18%. r²SCAN's were 20 to 26% too small at three Ga, 43% at the one Zn, and up to 17% too large at three O. With semicore potentials, which we tried afterwards, its median miss was 18%. We found none at In or H, or in a film.", "series": "Quadrupole couplings: single H atoms in oxygen vacancies in amorphous In–Ga oxide (In:Ga = 1:5)", "cell": {"name": "cell 1, site 151", "atoms_with_no_defect": "In12 Ga60 O108", "side_Å": 12.97, "film's_density_g/cm³": 5.5}, "charge": "+1", "hydrogen_is": "H on metal", "metals_about_the_vacant_site_in_the_perfect_film": "Ga3", "atoms_within_4_Å_of_the_defect_or_described_below,_by_their_numbers_in_this_cell,_xyz_in_Å": "the vacant site: -0.01 -0.29 0.38; H 179: 0.00 0.00 0.00; Ga 58: -1.40 -0.45 -0.89; Ga 55: 1.04 1.49 0.43; O 168: 0.74 -2.22 1.18; Ga 71: -0.99 -1.85 1.75; O 176: -0.11 1.81 1.89; O 79: -1.96 -2.03 0.18; O 76: -2.50 0.85 0.09; O 154: -0.41 -1.77 -1.93; O 170: 0.02 2.50 -0.88; O 165: 2.59 1.01 -0.39; O 118: -1.29 0.82 -2.40; In 3: 1.21 -2.82 -0.78; O 98: -1.92 -0.55 2.75; Ga 56: -1.81 2.49 -0.43; Ga 51: 0.15 2.01 -2.69; Ga 46: -1.22 1.17 3.23; O 92: 2.21 -1.67 -2.16; O 157: 1.37 0.74 -3.23; Ga 49: 0.79 -1.04 -3.35; Ga 57: 2.39 -2.83 1.88; O 133: 1.95 3.07 1.35; In 11: 3.27 0.36 -2.23", "nuclei": [{"nucleus": "²H of atom 179", "is": "an H on metal", "neighbours_(and_how_many_O_each_metal_has)": "Ga at 1.72 Å (4 O), Ga at 1.87 Å (4 O); nearest O at 2.62 and 2.62 Å", "C_Q_MHz": {"r²SCAN": 0.061, "LAK": 0.063, "HSE06": 0.065}, "η": {"r²SCAN": 0.19, "LAK": 0.2, "HSE06": 0.19}}, {"nucleus": "¹⁷O of atom 168", "is": "the most changed O within 4 Å", "neighbours_(and_how_many_O_each_metal_has)": "Ga at 1.86 Å (4 O), Ga at 1.90 Å (4 O), In at 2.10 Å (5 O)", "from_the_defect_Å": 2.21, "in_the_perfect_film": "Ga at 1.86 Å (4 O), Ga at 1.92 Å (5 O), In at 2.05 Å (5 O)", "moved_from_there_Å": 0.49, "in_the_perfect_film_in_r²SCAN": {"C_Q_MHz": 5.57, "η": 0.28}, "C_Q_MHz": {"r²SCAN": 5.71, "LAK": 5.31, "HSE06": 5.94}, "η": {"r²SCAN": 0.74, "LAK": 0.77, "HSE06": 0.73}}, {"nucleus": "⁷¹Ga of atom 58", "is": "the nearest metal to an H on metal", "neighbours": "O at 1.95, 1.96, 1.98 and 1.99 Å; H at 1.72 Å; nearest metal Ga at 3.00 Å", "from_the_defect_Å": 1.72, "in_the_perfect_film": "O at 1.90, 1.95, 1.98, 1.98 and 1.98 Å; nearest metal Ga at 2.79 Å", "moved_from_there_Å": 0.03, "in_the_perfect_film_in_r²SCAN": {"C_Q_MHz": 13.6, "η": 0.12}, "C_Q_MHz": {"r²SCAN": 16.6, "LAK": 16.6, "HSE06": 17.3}, "η": {"r²SCAN": 0.7, "LAK": 0.7, "HSE06": 0.69}}], "other_atoms_within_4_Å": {"columns": "the atom (and its neighbours), its distance from the defect in Å, C_Q in MHz in the perfect film in r²SCAN, the same here in r²SCAN, LAK and HSE06, and η here in r²SCAN", "rows": ["Ga 55 (4 O and 1 H, was 5 O) 1.87 -24.7 -28.2 -28.6 -29.8 0.33", "Ga 71 (4 O, was 5 O) 2.30 14.9 22.9 22.8 23.5 0.27", "O 176 (Ga3) 2.59 5.86 6.22 5.93 6.36 0.60", "O 79 (Ga3) 2.62 6.15 6.83 6.51 6.98 0.33", "O 76 (Ga3) 2.64 6.25 6.12 5.82 6.29 0.30", "O 154 (InGa3) 2.65 -0.82 1.03 0.96 1.13 0.96", "O 170 (Ga3) 2.65 5.64 5.60 5.35 5.69 0.04", "O 165 (InGa2) 2.81 5.43 -5.33 -5.02 5.53 0.99", "O 118 (Ga3) 2.85 4.93 4.77 4.56 4.91 0.55", "In 3 (5 O) 3.04 -292 -173 -172 -181 0.61", "O 98 (Ga3) 3.06 7.23 7.42 7.05 7.58 0.11", "Ga 56 (4 O) 3.11 13.1 12.2 12.3 12.6 0.51", "Ga 51 (4 O) 3.36 20.5 19.9 19.9 20.7 0.14", "Ga 46 (4 O) 3.43 10.0 12.6 12.5 12.9 0.51", "O 92 (In2Ga2) 3.51 1.95 1.95 1.75 2.06 0.80", "O 157 (InGa2) 3.58 4.83 4.79 4.49 4.97 0.81", "Ga 49 (5 O) 3.59 -15.6 -16.7 -16.8 -17.3 0.65", "Ga 57 (4 O) 3.80 -19.3 -21.9 -21.9 -23.1 0.49", "O 133 (Ga4) 3.88 -2.93 2.26 2.18 2.33 0.95", "In 11 (6 O) 3.97 -213 -201 -200 -210 0.77"]}, "run_times": ["r²SCAN ground state, with core levels and field gradients, in VASP, 2 runs (180 atoms): 590 to 823 s each on 16 vCPUs (AMD EPYC, Intel Xeon).", "LAK ground state, with core levels and field gradients, in VASP (180 atoms): 1,177 s on 16 vCPUs (Intel Xeon).", "HSE06 ground state, with core levels and field gradients, in VASP (180 atoms): 3,080 s on 16 vCPUs (Intel Xeon)."]}